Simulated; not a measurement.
{"film": "amorphous In–Zn oxide (In:Zn = 1:5)", "defect": "an added H₂ molecule", "series": "H₂ molecules in amorphous In–Zn oxide (In:Zn = 1:5), from site to site", "method": "Plane-wave PAW DFT in our DFT code, at the one k-point (¼, ¼, ¼) and at the film's own fixed lattice. r²SCAN found the structures, with the middle of a smooth cutoff at 330 eV in the searches and then at 540 eV. HSE06, DD-PBE0 and HISS are single points at those structures, at 510 eV. DD-PBE0 has 1/ε∞ = 0.253 of exact exchange, by the film's calculated ε∞, and HISS is a double range-separated hybrid. An even number of electrons was relaxed without spin, and then tested for a lower magnetic state in r²SCAN, but in the hybrids only at saddles with a narrow gap. \"HSE06, relaxed\" is no single point, but has each structure converged again in HSE06. At each charge DFT relaxed starting structures about the site, and for a full shell that stayed there a learned potential proposed more. The lowest form at the site was taken, which needn't be the lowest in the cell. Where hops were searched, it then settled, step by step, into any lower minimum that it reaches with its electrons kept, either over less than 0.2 eV or, if that minimum is no hop away, by a way no higher than its lowest hop. Values are for the settled form unless they say otherwise. Only intact H₂ was searched, and a split pair may lie lower. Its turning is treated as a harmonic vibration, which is crude in a wide void. A formation energy has the Fermi level at the conduction edge, counts O from ½O₂ and H from ½H₂ at rest, and has Kumagai and Oba's correction for a charge's images. A level (q/q′) is the Fermi level at which those charges tie. Levels are counted from the same method's conduction edge in the perfect cell, with its atoms at rest, so a negative one is in the gap and a positive one in the band. That edge is at Γ, from a 2×2×2 mesh. Electrons that spread over more than a quarter of the atoms are the band's, and give no value. Atoms' shares and charges, lengths and harmonic wavenumbers are r²SCAN's. A free energy adds the ideal gas and three modes for each atom that comes or goes, and no other change in the film's vibrations or edges. To see whether the glass itself had relaxed, each full shell's form was undone, with any missing O put back in the best of up to 25 holes. A form one hop away wasn't, and may include such a gain. It's the end of one of the lowest few hops, and others may end lower. In, Ga and Zn count as bonded to O within 2.65, 2.35 and 2.5 Å, and to H within 2.45, 2.2 and 2.25. A bond to O is broken or made if it passes that by 0.15 Å on both sides. Coordinates are in Å from the O, the vacant site, the H or the middle of two H.", "film's_making": "The film is modelled by 6 cubic, periodic and stoichiometric cells of 150 atoms, with no surface and no hydrogen of their own. A learned potential cooled each from a melt, at 30 K/ps from 1,900 to 700 K, at no pressure. Most compositions were cooled more slowly, but those like this one then tend to crystallise. 2 more of this film's cells were dropped for beginning to crystallise. r²SCAN relaxed the cells to zero pressure, though a cube keeps a shear stress of about 1 GPa, and aged them: it put a vacancy (neutral, and +2) or a proton at each O, or a hydride beside each metal atom, relaxed, undid that and relaxed again, and kept any form that was over 0.04 eV lower with no O–O or metal–metal bond. A wider search can still find lower ones. A sputtered or ALD film isn't made so, and its structure may differ.", "known_errors": "At 34 sites r²SCAN's search was repeated with twice the effort and another seed. Of their 60 forms, 49 kept their energy within 0.05 eV. Seven came out lower, by up to 0.4 eV (about 30% of r²SCAN's gap), and four higher, by up to 0.75. Forms in five compositions were relaxed again in cells eight times as large, in r²SCAN at the lower cutoff and with no new search. Some bare vacancies then gave their electrons to the band, and fell by 0.4 to 1.5 eV (30% of r²SCAN's gap or more), so the small cell can hold forms that a film wouldn't. They were all three neutral ones whose filled level lay within 0.3 eV of the conduction edge, three of 13 from there to 0.7, and seven of nine at +1 within 0.6, but none of 13 deeper forms. With electrons kept at the defect, 39 levels moved by 0.05 eV (root mean square; 4% of that gap), and 81 formation energies by 0.06, but 20 others, in which more than five atoms move over 0.5 Å, by 0.18 (15%). At the same structures, 16 r²SCAN levels differed in VASP by 0.04 eV, and 40 formation energies by 0.07 (root mean squares; 3 and 5% of the gap). From each method's conduction edge, 29 levels lay on average 0.57 eV higher in r²SCAN than in the RPA with G₀W₀'s edge, and 0.40 higher in HSE06 (19 and 14% of G₀W₀'s gap). DD-PBE0's and HISS's differed from the RPA's by 2 and 5% of it (root mean squares), though their gaps are 17% wider.", "lab_check": "We found no measured energy of H₂ in such a film, so that is unchecked. In crystalline ZnO, r²SCAN's harmonic H–H stretch was 1.4% under the one that measured lines imply.", "cell": {"atoms": "In12 Zn60 O78", "side_Å": 12.22, "film's_density_g/cm³": 5.92}, "site": "cell 6, site 131, an O that was chosen beside its cell's widest void", "cell's_gap_eV": {"r²SCAN": 0.99, "HSE06": 2.12, "DD-PBE0": 2.84, "HISS": 3.03, "HSE06, relaxed": 2.14}, "charges": [{"charge": "0", "starting_structures": "33, of which 8 went to another place or bonding", "hydrogen_is": "one H on metal and a hydroxyl", "hydrogen": [{"nearest_O_Å": 2.458, "its_metals": "Zn at 1.69 Å (3 O), Zn at 1.72 Å (3 O)", "other_H_Å": 1.533, "Bader_charge_e": -0.46}, {"nearest_O_Å": 0.982, "next_O_Å": 2.87, "between_those_O_Å": 2.76, "nearest_O's_metals": "Zn at 1.98 Å (4 O), Zn at 2.01 Å (4 O), Zn at 2.07 Å (4 O)", "other_H_Å": 1.533, "Bader_charge_e": 0.56}], "from_the_chosen_site_Å": 1.56, "film's_change": {"furthest_move": "O by 0.75 Å", "move_over_0.5_Å": "2 O", "bonds_broken": "1 In–O and 1 Zn–O", "bonds_made": "1 In–O and 2 Zn–O"}, "atoms_within_3.5_Å_xyz": "H 0.05 -0.74 -0.19; H -0.05 0.74 0.19; O -0.05 1.71 0.02; Zn 1.02 -1.64 0.90; Zn -1.04 -1.61 -1.14; Zn -1.43 1.65 -1.43; O -2.10 -0.14 -1.93; Zn 1.87 2.15 0.14; O -1.08 -0.53 2.82; O -0.47 -2.72 1.55; Zn 0.02 1.09 3.06; Zn -1.51 2.65 1.15; O 2.25 -2.35 -0.45; O 2.54 -1.00 1.92; O -2.81 1.80 0.02; O 1.63 1.92 2.20", "H's_wavenumbers_cm⁻¹": [3364, 1427, 1170, 1027, 739, 555], "formation_energy_eV": {"r²SCAN": -0.63, "HSE06": -0.61, "DD-PBE0": -0.63, "HISS": -0.79, "HSE06, relaxed": -0.61}, "to_add_for_a_free_energy_eV": {"for its H, against 0.05 bar of H₂": {"100 °C": 0.74}}}], "notes": ["At charge 0, it settled outside the places or the bonding that were searched, and the values are for where it went."], "note_on_the_runs": "A run of rough relaxations has up to four, with the time of all and the steps of the longest.", "run_times": ["rough r²SCAN relaxations of a search, in our DFT code, 11 runs (150 to 152 atoms): 27 to 354 s each on 8 vCPUs (AMD EPYC).", "relaxations with a learned potential, and not DFT (152 atoms): 6 s on one shared H100.", "rough r²SCAN relaxations of a search, in our DFT code (150 atoms): 70 s on 4 vCPUs (AMD EPYC).", "r²SCAN relaxation and single point, in our DFT code, 3 runs (150 to 152 atoms): 115 to 284 s each on 8 vCPUs (AMD EPYC, Intel Xeon).", "single points in HSE06, DD-PBE0, HISS, with the search for lower states, in our DFT code (152 atoms): 37 s on one H100.", "HSE06 relaxation and single point, in our DFT code (152 atoms): 21 s on one H100.", "r²SCAN force constants by finite differences, in our DFT code (152 atoms): 772 s on 8 vCPUs (Intel Xeon).", "the molecule H₂ in each method, in our DFT code (2 atoms): 64 s on one H200.", "single points in HSE06, DD-PBE0, HISS, with the search for lower states, in our DFT code (150 atoms): 672 s on 16 vCPUs (Intel Xeon).", "HSE06 relaxation and single point, in our DFT code (150 atoms): 268 s on 16 vCPUs (AMD EPYC).", "single points in r²SCAN, HSE06, DD-PBE0, HISS, with the search for lower states, in our DFT code (150 atoms): 3,629 s on 16 vCPUs (AMD EPYC).", "single points in HSE06, with the search for lower states, in our DFT code (150 atoms): 1,256 s on 16 vCPUs (AMD EPYC)."]}